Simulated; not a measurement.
{"formula": "Ga2HfBr4Cl2", "space_group": "C2/m", "property": "electric field gradients and quadrupole couplings", "method": {"name": "r²SCAN+rVV10", "program": "dft", "known_error": "In our tests on 74 crystals, 83 quadrupole couplings of various elements lay typically 10% from the measured ones, and within 25% four times in five, though small ones can be far off."}, "notes": ["The gradients are for atoms at rest. Vzz is the tensor's principal value of largest size. A coupling is the size of eQVzz/h, for the isotope's tabulated quadrupole moment Q (Stone, IAEA, INDC(NDS)-0833, 2021).", "Spin–orbit coupling is left out, which can move the gradients at and beside Hf. In our tests it moved some heavy elements' by next to nothing, and Bi's in Bi₂Se₃ by over half.", "The remaining notes are on the crystal's structure and ground state.", "The gap of a halide in r²SCAN+rVV10 is typically 25 to 35% too narrow, by our tests."], "caution": "Some of these results are doubtful; see the notes after them.", "structure": {"cell": {"a": 12.014, "b": 7.335, "c": 6.207, "beta": 101.67}, "sites": [["Ga", "4i", 0.2886, 0, 0.7747], ["Hf", "2a", 0, 0, 0], ["Br", "8j", 0.0997, 0.2492, 0.8037], ["Cl", "4i", 0.1615, 0, 0.3054]], "relaxed_in": "r²SCAN+rVV10", "starting_structure": "a calculated one from the Alexandria database"}, "values": {"sites": {"Ga": {"Vzz_1e21_V_per_m2": -1.8, "asymmetry": 1.0, "isotope": "69Ga", "quadrupole_coupling_size_MHz": 7.44, "highest_NQR_line_MHz": 4.29}, "Hf": {"Vzz_1e21_V_per_m2": -13.1, "asymmetry": 0.22, "isotope": "177Hf", "quadrupole_coupling_size_MHz": 1068, "highest_NQR_line_MHz": 228}, "Br": {"Vzz_1e21_V_per_m2": -10.9, "asymmetry": 0.6, "isotope": "79Br", "quadrupole_coupling_size_MHz": 81.6, "highest_NQR_line_MHz": 43.2}, "Cl": {"Vzz_1e21_V_per_m2": 6.97, "asymmetry": 0.24, "Vzz_axis": "towards a neighbouring Hf", "isotope": "35Cl", "quadrupole_coupling_size_MHz": 13.8, "highest_NQR_line_MHz": 6.95}}}, "ground_state": {"method": "r²SCAN+rVV10", "program": "dft", "energy_above_hull_meV_per_atom": 61, "magnetic_order": "none"}, "notes_on_the_results": {"notes": ["By Löwdin's projections, Cl's p orbital along the axis of Vzz holds 1.71 electrons, and the two across it 1.85 each on average. These counts move charge from anions to cations, so they compare only between sites with like neighbours, and to about 0.03 electron. In our tests an imbalance of under 0.2 electron followed the gradient poorly.", "Where the asymmetry is near 1, Vzz's sign and axis say little.", "The remaining notes are on the crystal's structure and ground state.", "The crystal's relaxation moved far from the starting structure."]}, "run_times": {"this_property": ["r²SCAN+rVV10 single point with electric field gradients (9 atoms, 150 k-points): 38 s on 4 vCPUs (Intel Xeon).", "r²SCAN+rVV10 single point (9 atoms, 150 k-points): 38 s on 4 vCPUs (Intel Xeon).", "Together these used 5.1 vCPU-minutes."]}}